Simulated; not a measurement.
{"material": "amorphous Al₅₅Hf₃₄Mg₁₁ oxynitride with 5% N", "family": "amorphous high-κ oxides", "design": {"base": "Al", "second": "Mg", "second_percent": 11, "third": "Hf", "third_percent": 34, "fourth": null, "fourth_percent": 0, "nitrogen": 5}, "nominal_atomic_percent": {"Al": 21.35, "Hf": 13.2, "Mg": 4.27, "N": 3.06, "O": 58.12}, "method": "One cell of this glass, which learned potentials quenched from the melt and DFT then relaxed. One cell's values scatter about the glass's. Springs kept the hot anions from pairing. So fast a quench leaves more disorder than a real glass has, and the composition may really crystallise or unmix. VASP then calculated the cells in r²SCAN+rVV10 at one k-point, without spin. A cell counts as relaxed if no force is over 0.15 eV/Å. A learned potential proposes how the ions follow a strain or a field, and directions in which it slides are pinned. That can leave one cell's modulus a fifth too high. The moduli are Voigt's averages, an upper bound. Neighbours are counted within 1.32 times the cation's usual distance to its three nearest anions, and their means are over the cations. The mean bond length averages each kind of bond's median. The formation energy is from the elements' crystals and molecules, whose runs had their own cutoff and k-meshes, with no correction. The electrons' responses are plain r²SCAN's. The spectrum is of independent electrons on a finer mesh, with the empty bands raised by HSE06's shift. Tauc's line is fitted where α is 30,000 to 200,000 per cm, and no gap is given where it ends well below the cells' lowest transitions. The index is at 633 nm, from ε∞ in a finite field, with that spectrum's dispersion.", "check_against_measurements": {"summary": "Against measurements on dense films and bulk glasses of oxides and oxynitrides, this method's mean error, and its root-mean-square error in a change, were: density 1% low and 5% (45 cases); Young's modulus 18% low and 21% (29 cases); index 1% high and 3% (34 cases); dielectric constant κ 3% low and 37% (76 cases); Tauc gap 13% low and 23% (31 cases, and 1 with no value). Over amorphous materials of all sorts, they were 1% high and 2% for 50 bond lengths, and 1% high and 13% for 53 coordination numbers. No formation energy or thermal conductivity was compared.", "properties": {"density": {"bar": "met", "least_change_taken_as_resolved": "12%"}, "Young's modulus": {"bar": "missed, with an error in a change of 21% (23% among films), against a bar of 11% and 64% for predicting no change", "least_change_taken_as_resolved": "26%"}, "refractive index": {"bar": "missed, with an error in a change of 4.1% among films, against a bar of 3.5% and 19% for predicting no change", "least_change_taken_as_resolved": "7%"}, "dielectric constant κ": {"bar": "missed, with an error in a change of 37% (45% among films), against a bar of 15% and 90% for predicting no change", "least_change_taken_as_resolved": "57%"}, "Tauc gap": {"bar": "missed, with an error in a change of 23%, against a bar of 9% and 39% for predicting no change", "least_change_taken_as_resolved": "26%"}, "mean bond length": {"bar": "missed, with an error in a change of 2.7% among films, against a bar of 2% and 22% for predicting no change", "least_change_taken_as_resolved": "4%"}, "mean coordination number": {"bar": "missed, with an error in a change of 13% (15% among films), against a bar of 10% and 69% for predicting no change", "least_change_taken_as_resolved": "17%"}}}, "atoms_in_the_cell": {"Al": 21, "Hf": 13, "Mg": 4, "N": 3, "O": 57}, "density_g_per_cm3": 5.813, "mean_coordination": 5.105, "mean_bond_length_angstrom": 1.958, "formation_energy_ev_per_atom": -3.292, "failures": ["It gave no elastic constants. They came out unstable, which this method's noise can cause."], "structure_from_the_learned_potential": {"cubic_cell_side_angstrom": 10.418, "positions_angstrom": {"Al": [[0.273, 10.126, 9.641], [7.934, 9.56, 4.678], [0.523, 7.283, 9.562], [4.639, 8.162, 1.029], [9.368, 3.907, 7.014], [1.003, 4.924, 3.197], [6.783, 3.836, 8.819], [7.181, 5.475, 5.622], [9.902, 1.091, 5.249], [5.66, 6.723, 9.521], [3.158, 8.676, 8.461], [9.35, 3.802, 1.307], [3.863, 4.202, 8.627], [2.363, 1.829, 10.104], [9.703, 6.998, 4.832], [8.106, 6.729, 8.07], [0.947, 4.304, 9.149], [6.274, 3.573, 1.488], [7.819, 1.083, 2.371], [3.587, 2.258, 2.534], [0.121, 8.769, 7.015]], "Hf": [[2.443, 3.091, 5.432], [1.978, 5.899, 6.604], [4.082, 5.707, 3.224], [4.74, 7.678, 5.976], [5.794, 3.094, 4.537], [0.031, 8.296, 2.287], [5.106, 9.645, 3.531], [4.692, 1.124, 7.58], [7.105, 6.367, 2.544], [7.263, 9.516, 7.486], [0.405, 1.268, 2.296], [8.174, 1.411, 9.72], [2.25, 10.409, 4.821]], "Mg": [[7.933, 8.389, 0.092], [2.692, 6.103, 0.513], [7.55, 1.97, 6.619], [5.292, 0.811, 0.299]], "N": [[1.191, 8.839, 8.631], [3.805, 3.443, 3.988], [6.621, 0.806, 8.417]], "O": [[4.447, 9.485, 7.427], [9.415, 2.602, 5.895], [4.822, 2.445, 1.33], [6.807, 8.03, 8.76], [4.328, 5.542, 9.601], [5.214, 3.157, 8.283], [8.555, 7.727, 1.844], [0.616, 4.202, 7.439], [6.418, 9.068, 5.611], [10.106, 4.218, 10.261], [3.449, 6.319, 5.088], [0.298, 6.545, 3.399], [6.234, 6.567, 6.625], [6.855, 2.514, 2.921], [4.138, 8.083, 9.781], [5.457, 5.099, 1.837], [8.2, 6.221, 4.36], [3.637, 9.006, 4.828], [1.198, 9.863, 3.17], [6.99, 10.25, 3.37], [8.823, 8.222, 7.033], [3.706, 0.912, 9.428], [1.011, 7.356, 0.813], [9.236, 0.888, 3.556], [9.328, 8.621, 4.236], [2.443, 4.967, 2.21], [8.374, 0.259, 5.995], [7.235, 0.348, 0.77], [6.219, 7.363, 0.744], [3.209, 4.269, 6.963], [3.778, 0.811, 3.591], [2.214, 1.818, 1.482], [4.777, 9.778, 1.586], [6.951, 5.556, 8.963], [0.573, 7.282, 6.083], [6.955, 3.022, 10.372], [3.263, 7.29, 7.349], [10.352, 9.985, 0.991], [5.685, 1.541, 5.817], [6.988, 3.761, 6.017], [5.969, 5.146, 4.239], [1.164, 1.763, 4.366], [8.302, 3.033, 8.225], [9.08, 1.985, 1.229], [2.495, 3.496, 9.534], [0.776, 1.353, 9.577], [8.7, 5.537, 6.813], [5.562, 7.596, 3.516], [7.915, 4.681, 1.773], [9.227, 7.153, 9.403], [1.572, 5.976, 8.983], [1.308, 4.705, 4.958], [2.955, 1.344, 6.362], [3.56, 7.188, 1.922], [0.553, 10.189, 6.018], [0.094, 3.547, 2.599], [9.007, 10.097, 8.997]]}}, "structure_relaxed_by_dft": {"cubic_cell_side_angstrom": 10.4, "positions_angstrom": {"Al": [[0.272, 10.118, 9.606], [7.928, 9.545, 4.653], [0.521, 7.258, 9.534], [4.627, 8.146, 1.056], [9.358, 3.892, 6.986], [0.995, 4.911, 3.204], [6.78, 3.831, 8.792], [7.179, 5.472, 5.623], [9.88, 1.085, 5.231], [5.646, 6.724, 9.515], [3.164, 8.675, 8.459], [9.327, 3.798, 1.304], [3.859, 4.203, 8.62], [2.372, 1.834, 10.108], [9.693, 6.997, 4.825], [8.069, 6.73, 8.036], [0.94, 4.271, 9.12], [6.263, 3.569, 1.479], [7.808, 1.077, 2.35], [3.59, 2.255, 2.538], [0.095, 8.765, 7.014]], "Hf": [[2.418, 3.082, 5.449], [1.976, 5.901, 6.608], [4.069, 5.697, 3.235], [4.733, 7.669, 5.981], [5.79, 3.102, 4.535], [0.034, 8.277, 2.273], [5.108, 9.635, 3.558], [4.673, 1.135, 7.572], [7.092, 6.36, 2.545], [7.219, 9.5, 7.456], [0.4, 1.273, 2.282], [8.18, 1.413, 9.682], [2.237, 10.378, 4.802]], "Mg": [[7.908, 8.379, 0.099], [2.684, 6.065, 0.534], [7.532, 1.962, 6.606], [5.295, 0.791, 0.306]], "N": [[1.199, 8.824, 8.614], [3.794, 3.434, 4.002], [6.612, 0.813, 8.394]], "O": [[4.487, 9.463, 7.42], [9.375, 2.601, 5.854], [4.817, 2.436, 1.323], [6.796, 8.032, 8.768], [4.31, 5.544, 9.596], [5.201, 3.144, 8.279], [8.538, 7.707, 1.839], [0.634, 4.129, 7.409], [6.383, 9.073, 5.551], [10.092, 4.221, 10.244], [3.459, 6.301, 5.108], [0.305, 6.536, 3.395], [6.281, 6.609, 6.63], [6.84, 2.506, 2.915], [4.148, 8.089, 9.778], [5.435, 5.08, 1.853], [8.192, 6.214, 4.354], [3.625, 8.981, 4.84], [1.198, 9.844, 3.142], [6.992, 10.224, 3.337], [8.78, 8.202, 6.985], [3.699, 0.897, 9.421], [1.011, 7.309, 0.802], [9.222, 0.88, 3.54], [9.326, 8.611, 4.215], [2.435, 4.935, 2.216], [8.351, 0.256, 5.975], [7.238, 0.336, 0.749], [6.201, 7.338, 0.759], [3.208, 4.263, 6.961], [3.763, 0.802, 3.588], [2.216, 1.813, 1.495], [4.786, 9.762, 1.605], [6.932, 5.551, 8.945], [0.573, 7.279, 6.081], [6.949, 3.015, 10.346], [3.264, 7.288, 7.353], [10.305, 9.954, 0.964], [5.681, 1.532, 5.795], [6.945, 3.769, 6.06], [5.963, 5.149, 4.254], [1.158, 1.757, 4.355], [8.306, 3.031, 8.212], [9.062, 1.983, 1.222], [2.498, 3.496, 9.529], [0.78, 1.367, 9.581], [8.703, 5.525, 6.801], [5.537, 7.574, 3.491], [7.892, 4.667, 1.772], [9.209, 7.167, 9.364], [1.551, 5.951, 8.911], [1.303, 4.703, 4.96], [2.949, 1.322, 6.351], [3.53, 7.172, 1.93], [0.541, 10.172, 6.005], [0.088, 3.534, 2.596], [9.012, 10.108, 8.906]]}}, "run_times": ["melt and quench on the learned potential PET-MAD-S 1.6 (with VASP's single points, to correct its pressure), 6 runs (98 to 100 atoms): 3,504 to 3,808 s each on 4 vCPUs (Intel Xeon).", "r²SCAN+rVV10 relaxation in VASP, 6 runs (98 to 100 atoms): 288 to 857 s each on 16 vCPUs (AMD EPYC, Intel Xeon).", "r²SCAN response to a field in VASP, 4 runs (98 to 100 atoms): 512 to 1,451 s each on 16 vCPUs (AMD EPYC, Intel Xeon).", "r²SCAN+rVV10 force constants in VASP, 4 runs (98 to 100 atoms): 563 to 931 s each on 16 vCPUs (AMD EPYC, Intel Xeon).", "r²SCAN+rVV10 elastic constants in VASP, 5 runs (98 to 100 atoms): 621 to 1,045 s each on 16 vCPUs (AMD EPYC, Intel Xeon).", "HSE06 levels in VASP, 4 runs (98 to 100 atoms): 171 to 203 s each on 16 vCPUs (AMD EPYC).", "r²SCAN optical spectrum in VASP, 4 runs (98 to 100 atoms): 316 to 791 s each on 16 vCPUs (AMD EPYC).", "r²SCAN+rVV10 elastic constants in VASP, with no result: 904 s on 16 vCPUs (AMD EPYC)."]}